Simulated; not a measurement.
{"formula": "C8H18N4O3", "space_group": "C2/c", "property": "spin–orbit splittings at the band edges", "method": {"name": "r²SCAN with spin–orbit coupling", "program": "dft", "known_error": "In our tests on 11 semiconductors with no atom heavier than tellurium, r²SCAN's split-off energies were typically 5% under the measured ones (in Carrier and Wei, arXiv:cond-mat/0403409), while its gaps are usually too narrow, and its spin splittings have had only one test against measurement (Sakano et al., arXiv:1205.3005)."}, "notes": ["The bands, and so the gap, were made self-consistent with spin–orbit coupling, with no atom moved.", "The crystal has an inversion, which with time reversal keeps every level twofold, so no band's spins are split.", "Coordinates of k are in the reciprocal axes of the conventional cell.", "The remaining notes are on the crystal's structure and ground state.", "In a crystal of molecules, the gap in r²SCAN+rVV10 was typically 35 to 45% narrower than by G₀W₀ in our tests."], "values": {"r²SCAN_gap_without_the_coupling_eV": 5.17, "r²SCAN_gap_with_the_coupling_eV": 5.17, "valence_top_at": "near k = (0, 0.5, 0)", "conduction_bottom_at": "Γ", "valence_spin_splitting_meV": 0, "valence_spin_splitting_coefficient_α_eV_Å": 0, "conduction_spin_splitting_meV": 0, "conduction_spin_splitting_coefficient_α_eV_Å": 0}, "structure": {"cell": {"a": 18.894, "b": 4.6, "c": 12.362, "beta": 115.49}, "sites": [["C", "8f", 0.0655, 0.1716, 0.0597], ["C", "8f", 0.1302, 0.0773, 0.4566], ["C", "8f", 0.145, 0.2243, 0.164], ["C", "8f", 0.2076, 0.0208, 0.5638], ["H", "8f", 0.0016, 0.4666, 0.1898], ["H", "8f", 0.0181, 0.0291, 0.6595], ["H", "8f", 0.0506, 0.3584, -0.0017], ["H", "8f", 0.1178, 0.0986, 0.8903], ["H", "8f", 0.132, 0.2835, 0.4139], ["H", "8f", 0.1442, 0.432, 0.2062], ["H", "8f", 0.1585, 0.0478, 0.23], ["H", "8f", 0.222, 0.2042, 0.6265], ["H", "8f", 0.254, -0.0091, 0.5348], ["O", "4e", 0, 0.6047, 0.25], ["O", "8f", 0.2045, 0.2418, 0.1233], ["N", "8f", 0.0055, 0.1471, 0.1029], ["N", "8f", 0.0689, 0.0971, 0.4982]], "relaxed_in": "r²SCAN+rVV10", "starting_structure": "a measured one from the Crystallography Open Database"}, "ground_state": {"method": "r²SCAN+rVV10", "program": "dft", "energy_above_hull_meV_per_atom": 242, "magnetic_order": "none"}, "notes_on_the_results": {"notes": ["Without the coupling, neither edge is a threefold level that lies clear of the other bands, so no split-off energy is given.", "The remaining notes are on the crystal's structure and ground state.", "Its volume ends 5% smaller than in the measured structure from which it began. The calculation leaves out thermal and zero-point expansion."]}, "run_times": {"this_property": ["r²SCAN single point, 2 runs (66 atoms): 4 s (24 k-points) and 16 s (96 k-points) on 16 vCPUs (AMD EPYC).", "r²SCAN single point with band energies, 3 runs (66 atoms, 24 k-points): from 6 s (bands at 15 k-points) to 10 s (bands at 62 k-points) on 16 vCPUs (AMD EPYC), summing to 23 s.", "r²SCAN+SOC single point with band energies (66 atoms, 24 k-points, with a search for the band edges over many further k-points): 18 s on 16 vCPUs (AMD EPYC).", "Together these used 16 vCPU-minutes."]}}